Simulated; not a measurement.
{"series": "Loss of NiPr2 from Sb(NiPr2)Z2 as a radical, in the gas", "what_changes": "the ligand Z, which stays", "about": "These values are gathered from the members' own records, and the series may have further members that aren't given here. A pair of members is compared in the methods that have both. The methods disagree on it if two put it in opposite orders, each by more than any stated margin, and it's otherwise too close to tell if one is within that margin. Signs are counted likewise. A percentage is null where the mean size is within the margin. Agreement between methods doesn't show that they're right.", "quantities": [{"quantity": "the reaction's enthalpy at 298 K, in kJ/mol", "methods_and_checks": ["Single points, in Gaussian bases, on PBE0-D3(BJ) structures, with shared vibrational and spin–orbit terms. CCSD(T) is in a triple-zeta basis, with MP2's correction to quadruple zeta. A member may never have been made. The check that follows covers only the members that are marked as within it. On 36 measured main-group bond enthalpies (nearly all to H, halogens or alkyls, and none of them to Ga or In), ωB97M-V is off by a mean of 10 kJ/mol (3.1%), and passes the marks that were set beforehand."], "members": [{"member": "SbH2(NiPr2) (Z = H)", "ωB97M-V": 193.5, "PBE0-D3(BJ)": 186.4, "r²SCAN-D4": 169.2, "ωB97M(2)": 203.0, "CCSD(T)": 198.3}, {"member": "SbMe2(NiPr2) (Z = Me)", "ωB97M-V": 215.1, "PBE0-D3(BJ)": 204.8, "r²SCAN-D4": 188.2, "ωB97M(2)": 224.1, "CCSD(T)": 219.3}, {"member": "SbCl2(NiPr2) (Z = Cl)", "ωB97M-V": 232.0, "PBE0-D3(BJ)": 223.9, "r²SCAN-D4": 209.9, "ωB97M(2)": 243.9, "CCSD(T)": 239.2}, {"member": "Sb(NiPr2)3 (Z = NiPr2, diisopropylamido)", "ωB97M-V": 203.0, "PBE0-D3(BJ)": 187.8, "r²SCAN-D4": 168.2, "ωB97M(2)": 205.8}], "agreement": {"margin": 4.0, "all methods": {"on_each_member's_sign": {"agree": 4, "disagree": 0}, "on_each_pair's_order": {"agree": 5, "disagree": 0, "too_close_to_tell": 1}}, "PBE0-D3(BJ) against ωB97M-V": {"on_each_member's_sign": {"agree": 4, "disagree": 0}, "on_each_pair's_order": {"agree": 5, "disagree": 0, "too_close_to_tell": 1}, "mean_difference": -10.2, "mean_absolute_difference_as_percent_of_the_mean_size": 4.8, "mean_absolute_difference_in_changes_between_members_as_percent_of_their_mean_size": 20.8}, "r²SCAN-D4 against ωB97M-V": {"on_each_member's_sign": {"agree": 4, "disagree": 0}, "on_each_pair's_order": {"agree": 5, "disagree": 0, "too_close_to_tell": 1}, "mean_difference": -27.0, "mean_absolute_difference_as_percent_of_the_mean_size": 12.8, "mean_absolute_difference_in_changes_between_members_as_percent_of_their_mean_size": 31.9}, "ωB97M(2) against ωB97M-V": {"on_each_member's_sign": {"agree": 4, "disagree": 0}, "on_each_pair's_order": {"agree": 5, "disagree": 0, "too_close_to_tell": 1}, "mean_difference": 8.3, "mean_absolute_difference_as_percent_of_the_mean_size": 3.9, "mean_absolute_difference_in_changes_between_members_as_percent_of_their_mean_size": 21.8}, "CCSD(T) against ωB97M-V": {"on_each_member's_sign": {"agree": 3, "disagree": 0}, "on_each_pair's_order": {"agree": 3, "disagree": 0}, "mean_difference": 5.4, "mean_absolute_difference_as_percent_of_the_mean_size": 2.5, "mean_absolute_difference_in_changes_between_members_as_percent_of_their_mean_size": 7.8}}}, {"quantity": "the length of the bond that breaks, in Å", "methods_and_checks": ["Relaxed in PBE0-D3(BJ), in the DFT code. On 33 measured gas-phase bond lengths, PBE0-D3(BJ) is off by a mean of 0.009 Å (0.5%), and passes the marks that were set beforehand."], "members": [{"member": "SbH2(NiPr2) (Z = H)", "PBE0-D3(BJ)": 2.025}, {"member": "SbMe2(NiPr2) (Z = Me)", "PBE0-D3(BJ)": 2.028}, {"member": "SbCl2(NiPr2) (Z = Cl)", "PBE0-D3(BJ)": 1.98}, {"member": "Sb(NiPr2)3 (Z = NiPr2, diisopropylamido)", "PBE0-D3(BJ)": 2.041}]}]}